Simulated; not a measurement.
{"formula": "ZnSb2O4", "space_group": "P4_2/mbc", "property": "point defect", "of": {"defect": "F on O's site", "site": ["O", "8h", 0.138, 0.4043, 0]}, "method": {"name": "r²SCAN supercell at one k-point, searched from several starting structures in PBEsol, relaxed in VASP, given its energies by single points in our DFT code, corrected for its size, and set against HSE06's band edges", "program": "VASP 6.6.1 for the supercells' structures, with our DFT code for their energies, our DFT code for the band edges and the permittivity, and pydefect 0.10.1 for the correction", "known_error": "Twenty donors' levels were 0.15 eV from measured ones on average, but the seven deeper than 0.1 eV were 0.4 off and the worst 1.4; formation energies were 0.5 eV off for Schottky and Frenkel pairs, nearly all in halides, and a like calculation of neutral oxygen vacancies was 0.8 eV off. All those tests but the oxygen vacancies' had VASP's energies for the supercells, and not our DFT code's. The cells weren't relaxed again in our DFT code, which would usually change the energies only slightly. A capture's relaxation and emission peak are more sensitive to that."}, "notes": ["Charges from +1 to −1 were calculated, in a supercell of 56 atoms whose images lie 10.4 Å apart. There, at one mean-value k-point, away from Γ, VASP relaxed twelve defect structures with PBEsol, and then, with r²SCAN, the best at each charge that the defect held. A relaxation stops, often at its first step in the second functional, once it is predicted to gain under 4 meV more in the first or 8 meV in the second, and that gain is counted. One that runs out of steps may have up to 50 meV left. The size correction (after Kumagai and Oba) uses a static permittivity of 10.3 to 11.8 by axis. Of two sites it is on the one that is lowest at a charge of +1, by 1.04 eV in PBEsol. Its other charges were started only there, and on another site its levels may differ.", "The remaining notes are on the crystal's structure and ground state.", "The gap in r²SCAN is typically 20 to 30% too narrow, by our tests."], "caution": "Some of these results are doubtful; see the notes after them.", "structure": {"cell": {"a": 8.559, "c": 5.949}, "sites": [["Zn", "4d", 0, 0.5, 0.25], ["Sb", "8h", 0.1633, 0.1782, 0], ["O", "8g", 0.1806, 0.6806, 0.25], ["O", "8h", 0.138, 0.4043, 0]], "relaxed_in": "r²SCAN", "starting_structure": "a measured one from the Crystallography Open Database"}, "values": {"host_band_gap_eV": 3.63, "stable_charges": [1, 0, -1], "transition_levels": [{"charges": "+1/0", "above_valence_band_eV": 3.17, "below_conduction_band_eV": 0.46}, {"charges": "0/-1", "above_valence_band_eV": 3.35, "below_conduction_band_eV": 0.27}], "formation_energy_with_fermi_level_at_valence_band_top_eV": {"+1": -1.9, "0": 1.26, "-1": 4.62}, "formation_energy_with_fermi_level_in_mid_gap_eV": -0.09, "growth_for_these_energies": {"favours_the_defect": "most", "chemical_potentials_from_elements_at_0_K_eV": {"F": -3.43, "O": -2.34}, "in_equilibrium_with": ["elemental Sb", "solid Zn₃Sb₄O₆F₆"]}, "unpaired_electrons": {"+1": 0, "0": 1, "-1": 0}, "capture_of_a_carrier": {"charge_before": 0, "captures": "hole", "zero_phonon_line_eV": 3.17, "relaxation_energy_eV": 0.52, "mean_phonon_energy_meV": 50, "huang_rhys_factor": null, "classical_barrier_to_nonradiative_capture_eV": null, "emission_peak_if_radiative_eV": 2.65, "emission_width_at_300_K_eV": 0.44}}, "ground_state": {"method": "r²SCAN", "program": "our DFT code", "energy_above_hull_meV_per_atom": 0, "magnetic_order": "none"}, "notes_on_the_results": {"notes": ["Aligned by the mean electrostatic potential, HSE06's valence-band top lies 0.43 eV below r²SCAN's, and its conduction-band bottom 0.18 eV above r²SCAN's, whose gap is 3.02 eV with the supercell's settings. These values leave out spin–orbit coupling, which hardly changes the ground state's gap. Unless it is said below, a deep level stays put while those edges move, so its depth changes by that edge's shift.", "The formation energies and levels are from single points in our DFT code with r²SCAN, at the same k-point, on the structures that VASP relaxed: the perfect cell's and the defect's at charges of +1, 0 and −1. The elements' energies are our DFT code's too, as the chemical potentials are. The structures, the spins, the orbitals that decide which states count and the relaxation that follows a capture are VASP's. So are r²SCAN's own gap and band edges above, and the energy by which the perfect crystal traps a carrier, which therefore compares only roughly with the energies here.", "At a charge of +1, it has 1 Sb at 2.17 Å and 2 Zn at 2.26 Å, where O had 1 Sb at 1.95 Å and 2 Zn at 2.07 Å, and lies 0.3 Å off the site. At a charge of 0, with one unpaired electron, it has 2 Zn at 2.23 Å and 1 Sb at 2.25 Å, where O had 1 Sb at 1.95 Å and 2 Zn at 2.07 Å, and lies 0.4 Å off the site. At a charge of −1, it has 2 Zn at 2.17 Å and 1 Sb at 2.48 Å, where O had 1 Sb at 1.95 Å and 2 Zn at 2.07 Å, and lies 0.3 Å off the site, and one Sb atom has moved 0.8 Å away from the defect's site.", "At a charge of 0 the defect can capture a hole from the valence-band top, which frees 3.17 eV. The atoms then move, by 2.9 amu^½ Å in mass-weighted distance, and give 0.52 eV to phonons, so the emission peaks at 2.65 eV. Of that relaxation, 0.22 eV is the correction for the cell's size, mostly for the ions' polarisation beyond it. The motion and its forces are only those within the cell. By the forces that set off that motion, the phonons' mean energy is 50 meV. That makes the band 0.38 eV wide at half its height in the cold, and 0.44 eV at 300 K. The classical barrier to capture and the Huang–Rhys factor are too sensitive to the small forces that were left on the initial structure to be given. Any error in HSE06's gap passes into these energies. Stiff modes rule the phonons' mean energy, so a Huang–Rhys factor made from it would be a lower bound. The hole is taken from its band's edge, though by this method it first traps itself in this crystal, by 0.32 eV, which would lower the zero-phonon line by as much. In our tests in GaN, this method's emission peaks were 0.15 to 0.9 eV too low.", "F₂ and O₂ are taken as no richer than at 1000 K and 1 bar, and all else is at 0 K. With the Fermi level less than 1.90 eV above the valence-band top its energy is below zero, so it would form until it had pushed the Fermi level back.", "The charge 0 is stable by only 0.09 eV, which is within this method's error, so it may not be stable at all. Only the nearest neighbours are listed, so longer bonds may be left out. HSE06 often makes so wide a gap too narrow, by a few tenths of an eV or, in the widest, by over 2 eV, so levels may lie further from one edge or both than is given, and one just inside the true gap may be missed. The edges' error also passes into the formation energies of charged states, and of those with a shallow or localised carrier.", "The remaining notes are on the crystal's structure and ground state.", "Learned potentials relaxed some other structures of this formula and put them higher, and DFT didn't calculate them, so one may still be lower."]}, "run_times": {"this_property": ["Our DFT code, r²SCAN single point (28 atoms, 24 k-points): 15 s on 4 vCPUs (AMD EPYC).", "Our DFT code, HSE06 single point with band energies (28 atoms, 16 k-points, bands at 2 k-points): 1.8 min on 16 vCPUs (AMD EPYC).", "Our DFT code, r²SCAN single point with band energies (28 atoms, 54 k-points, bands at 4 k-points): 21 s on 4 vCPUs (AMD EPYC).", "Our DFT code, r²SCAN DFPT Γ-point phonons, permittivity and Born charges with their ground state (28 atoms, 24 k-points, further k-points of its own for the field's response): 74 s on 16 vCPUs (AMD EPYC).", "pydefect, finite-size charge corrections, 13 runs: 2 s each on 4 vCPUs (AMD EPYC), summing to 26 s.", "Our DFT code, r²SCAN single point, 4 runs (56 atoms, 1 k-point): from 14 s (charged cell) to 47 s (spin-polarised) on 4 vCPUs (Intel Xeon), summing to 98 s.", "Its runs, timed or not, include those on the perfect crystal, and any on an element, but not those behind its hull of competing phases."]}}